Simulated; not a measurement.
{"film": "amorphous In–Ga–Zn oxide (In:Ga:Zn = 1:4:1)", "defect": "an oxygen vacancy", "method": "Plane-wave PAW DFT in VASP 6.6.1, with the potentials In_d, Ga_d_GW, Zn, O and H, at 450 eV, in a periodic amorphous cell of about 72 metal atoms, made self-consistent at the one k-point (¼, ¼, ¼). Each run begins with a rough one in PBEsol, which in a charged cell gives a BRMIX warning, as it starts from neutral atoms. Every run is a single point at a structure that r²SCAN relaxed in our DFT code, in a cell that a learned potential had quenched. A defect's structure is a minimum from a search about one site. It needn't be the lowest there, nor its charge the stable one. The cell has one defect for about 100 O, and a uniform background cancels any charge. Its O are matched to the perfect film's by the least movement, which also names any vacant site, and a distance from the defect is from the nearest of that site and its H. The O K edge is the absorption of X-rays by one O's 1s electron, in the dipole approximation, as the mean of three polarisations. The cell is made self-consistent, without spin, with a whole 1s electron or half of one taken from that O and from the cell, in the meta-GGA r²SCAN or LAK. With that density held, the empty levels are found at four special k-points. A line's energy is its level, plus the cost in total energy of the whole hole in the same functional, plus one constant for each method, which puts crystalline ZnO's highest peak at 537.6 eV, the median of seven published spectra, which span 1.1 eV. Lines are Gaussians, 1 eV wide at half height, and there are no vibrations or excitations of a second electron. Everything is for 528 to 548 eV. The edge is where the cross-section first reaches 0.25 Mb, the mean energy is weighted by it, and a peak is a maximum that stands out by 3% of the highest. An initial-state shift is the depth of r²SCAN's 1s level with no hole, less the mean in the perfect cell. For that, the levels of the half of the atoms that lie furthest from the defect are aligned with the perfect cell's. The O is the hydroxyl's, or at a vacancy the one within 4 Å whose level the vacancy changes most, up or down. It's compared with the O at the same site of the perfect film. A film's spectrum would be the mean over all its O. The initial-state shifts aren't corrected for the charged defect's periodic images or background. In, Ga and Zn count as bonded to O within 2.65, 2.35 and 2.5 Å, and to H within 2.45, 2.2 and 2.25, and H to O within 1.3.", "film's_making": "The film is modelled by 8 cubic, periodic and stoichiometric cells of 174 atoms, with no surface and no hydrogen of their own. A learned potential cooled each from a melt, at 10 K/ps from 1,900 to 700 K, at no pressure. r²SCAN relaxed the cells to zero pressure, though a cube keeps a shear stress of about 1 GPa, and aged them: it put a vacancy (neutral, and +2) or a proton at each O, or a hydride beside each metal atom, relaxed, undid that and relaxed again, and kept any form that was over 0.04 eV lower with no O–O or metal–metal bond. A wider search can still find lower ones. A sputtered or ALD film isn't made so, and its structure may differ.", "known_errors": "At three sites in r²SCAN with a whole hole, a 3×3×3 mesh in place of the four k-points changed the cross-section by 1% on average, and moved the edge and peaks by at most 0.1 eV, though a faint peak can come or go. No larger cell was tried, and no second code has repeated a spectrum.", "lab_check": "Six measured peaks of crystalline β-Ga₂O₃, In₂O₃ and Mg(OH)₂ were compared with our nearest ones. On the scale that we had fixed beforehand, from the highest peaks of ZnO and MgO, r²SCAN's with a whole hole were 1.0 eV off on average, or 30% of the peaks' spacing, which misses our bar of 15%. That matched different peaks of MgO, so after seeing the spectra we set the scale here on ZnO alone. On it the miss is 0.5 eV (15%) with a whole hole in either functional, which is no fresh test. Half a hole does as well on the oxides, but gives no separate first peak in the hydroxide. The heights weren't checked, and we found no measured spectrum of a film like these or of a defect.", "series": "O K edges: oxygen vacancies in amorphous In–Ga–Zn oxide (In:Ga:Zn = 1:4:1)", "cell": {"name": "cell 8, site 82", "atoms_with_no_defect": "In12 Ga48 Zn12 O102", "side_Å": 12.8, "film's_density_g/cm³": 5.53}, "charge": "+2", "metals_about_the_vacant_site_in_the_perfect_film": "Ga3", "atoms_within_4_Å_of_the_defect_or_described_below,_by_their_numbers_in_this_cell,_xyz_in_Å": "the vacant site: 0.00 0.00 0.00; O 87: 1.97 0.80 -0.66; Ga 16: 1.33 -0.48 -1.97; Ga 59: 2.43 0.58 1.05; O 152: 0.22 0.94 -2.61; O 127: -0.65 0.04 2.77; O 132: -1.31 2.22 1.27; O 120: 2.04 -1.88 -0.77; O 92: -0.43 -2.41 1.51; Ga 33: -2.19 0.47 1.87; O 83: -2.16 -0.39 -1.97; O 167: 2.33 -0.86 2.13; Ga 40: -1.59 1.18 -2.62; O 104: 1.75 1.93 2.18; Ga 42: 2.01 2.55 -1.22; Ga 47: -0.90 3.35 -0.14; Ga 35: 1.34 -2.38 2.15; O 135: -3.44 0.27 0.53; O 107: 0.55 -2.01 -2.86; Ga 49: 0.39 1.45 3.38; Ga 26: -3.48 -1.12 -0.72; O 161: 0.88 3.62 -0.25; O 166: -1.56 2.90 -1.80; O 105: -2.52 -2.77 -1.02; In 2: -1.53 -2.28 -2.81; Ga 37: -1.16 -1.87 3.34", "about_this_form": ["A wider search in r²SCAN has since found a lower form at this site and charge."], "O": "atom 87", "is": "the most changed O within 4 Å", "neighbours_(and_how_many_O_each_metal_has)": "Ga at 1.79 Å (4 O), Ga at 1.84 Å (4 O), Ga at 1.93 Å (5 O)", "from_the_defect_Å": 2.23, "in_the_perfect_film": "Ga at 1.82 Å (4 O), Ga at 1.85 Å (4 O), Ga at 1.97 Å (6 O)", "moved_from_there_Å": 0.4, "initial-state_shift_in_r²SCAN_eV": 0.78, "of_which_the_change_from_the_perfect_film_eV": 0.69, "absorption_in_the_perfect_film": {"cross-section_in_Mb_at_every_0.5_eV_from_528_eV": {"r²SCAN, whole hole": "0.00 0.00 0.00 0.00 0.00 0.00 0.01 0.03 0.09 0.19 0.33 0.54 0.90 1.19 1.25 0.98 0.70 0.60 0.64 0.84 0.97 0.83 0.67 0.73 0.82 0.79 0.68 0.61 0.61 0.55 0.46 0.39 0.34 0.31 0.30 0.30 0.28 0.27 0.28 0.29 0.31", "r²SCAN, half a hole": "0.00 0.00 0.00 0.00 0.00 0.00 0.01 0.04 0.09 0.15 0.24 0.42 0.70 0.99 1.22 1.10 0.83 0.65 0.69 0.92 1.10 1.00 0.86 0.86 0.93 0.94 0.87 0.89 0.91 0.80 0.64 0.50 0.43 0.41 0.41 0.37 0.33 0.32 0.32 0.34 0.36", "LAK, whole hole": "0.00 0.00 0.00 0.00 0.00 0.00 0.01 0.03 0.09 0.19 0.32 0.53 0.86 1.12 1.19 0.98 0.71 0.60 0.63 0.81 0.91 0.78 0.65 0.70 0.79 0.77 0.66 0.60 0.60 0.54 0.46 0.40 0.33 0.29 0.29 0.29 0.27 0.26 0.26 0.28 0.31"}, "peaks_in_eV_(and_Mb)": {"r²SCAN, whole hole": "534.8 (1.26), 538.0 (0.97), 540.1 (0.83)", "r²SCAN, half a hole": "535.1 (1.22), 538.0 (1.11), 540.3 (0.95), 541.8 (0.92)", "LAK, whole hole": "534.9 (1.20), 537.9 (0.91), 540.1 (0.80)"}, "edge_eV": {"r²SCAN, whole hole": 532.74, "r²SCAN, half a hole": 533.05, "LAK, whole hole": 532.74}, "mean_energy_eV": {"r²SCAN, whole hole": 538.85, "r²SCAN, half a hole": 539.34, "LAK, whole hole": 538.85}}, "absorption_with_the_defect": {"cross-section_in_Mb_at_every_0.5_eV_from_528_eV": {"r²SCAN, whole hole": "0.00 0.00 0.00 0.00 0.00 0.00 0.00 0.00 0.02 0.08 0.20 0.40 0.69 1.11 1.35 1.14 1.01 1.08 1.01 0.86 0.81 0.74 0.62 0.47 0.44 0.51 0.54 0.53 0.50 0.49 0.47 0.43 0.43 0.42 0.37 0.33 0.32 0.33 0.36 0.38 0.37", "r²SCAN, half a hole": "0.00 0.00 0.00 0.00 0.00 0.00 0.00 0.01 0.03 0.08 0.16 0.26 0.47 0.81 1.07 1.15 1.14 1.19 1.14 1.07 1.07 1.01 0.81 0.65 0.67 0.69 0.67 0.65 0.64 0.64 0.59 0.56 0.54 0.49 0.44 0.40 0.39 0.41 0.43 0.41 0.41", "LAK, whole hole": "0.00 0.00 0.00 0.00 0.00 0.00 0.00 0.01 0.04 0.10 0.22 0.43 0.75 1.15 1.28 1.05 0.99 1.04 0.92 0.81 0.78 0.71 0.59 0.46 0.42 0.48 0.51 0.51 0.49 0.47 0.45 0.42 0.41 0.39 0.35 0.33 0.32 0.32 0.35 0.36 0.36"}, "peaks_in_eV_(and_Mb)": {"r²SCAN, whole hole": "535.0 (1.35), 536.6 (1.09), 541.1 (0.54)", "r²SCAN, half a hole": "536.6 (1.19), 540.4 (0.69)", "LAK, whole hole": "534.8 (1.29), 536.4 (1.05), 541.3 (0.52)"}, "edge_eV": {"r²SCAN, whole hole": 533.15, "r²SCAN, half a hole": 533.45, "LAK, whole hole": 533.08}, "mean_energy_eV": {"r²SCAN, whole hole": 539.0, "r²SCAN, half a hole": 539.48, "LAK, whole hole": 538.94}}, "change_from_the_perfect_film_eV": {"edge": {"r²SCAN, whole hole": 0.41, "r²SCAN, half a hole": 0.4, "LAK, whole hole": 0.33}, "mean energy": {"r²SCAN, whole hole": 0.15, "r²SCAN, half a hole": 0.14, "LAK, whole hole": 0.09}}, "run_times": ["r²SCAN ground state, with core levels and field gradients, in VASP, 2 runs (173 to 174 atoms): 774 to 799 s each on 16 vCPUs (AMD EPYC).", "r²SCAN single point with a core hole, and its absorption at that density, in VASP, 2 runs (173 to 174 atoms): 1,565 to 1,876 s each on 16 vCPUs (AMD EPYC, Intel Xeon).", "r²SCAN single point with half a core hole, and its absorption at that density, in VASP, 2 runs (173 to 174 atoms): 1,671 to 2,676 s each on 16 vCPUs (AMD EPYC, Intel Xeon).", "LAK single point with a core hole, and its absorption at that density, in VASP, 2 runs (173 to 174 atoms): 2,603 to 3,036 s each on 16 vCPUs (AMD EPYC).", "LAK ground state, with core levels and field gradients, in VASP, 2 runs (173 to 174 atoms): 849 to 1,044 s each on 16 vCPUs (AMD EPYC)."]}